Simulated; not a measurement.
{"formula": "LiAcOTe", "space_group": "P4/nmm", "property": "Bader charges", "method": {"name": "r²SCAN, with Bader's analysis of the density", "program": "our DFT code", "known_error": "In our tests on over 100 crystals, our DFT code's and VASP's mean charges of an element differed by 0.01 e in the median, and by about 0.3 e at most, in perchlorates, where our DFT code's match a calculation with all the electrons."}, "notes": ["A Bader charge is not an oxidation state: in a salt it's usually smaller, and in an alloy it also counts how the atoms share the space.", "Our own script averages the atoms' charges, and gives any maximum of the density on a bond between two like atoms of a non-metal or metalloid to those atoms.", "The values leave out spin–orbit coupling.", "The remaining notes are on the crystal's structure and ground state.", "The gap in r²SCAN is typically 20 to 30% too narrow, by our tests.", "With spin–orbit coupling a gap in r²SCAN is usually too narrow, so it needn't be nearer the real one than the gap without."], "structure": {"origin_choice": 2, "cell": {"a": 4.345, "c": 9.855}, "sites": [["Li", "2a", 0.75, 0.25, 0], ["Ac", "2c", 0.25, 0.25, 0.3757], ["O", "2b", 0.75, 0.25, 0.5], ["Te", "2c", 0.25, 0.25, 0.8257]], "relaxed_in": "r²SCAN", "starting_structure": "a calculated one from the Alexandria database"}, "values": {"mean_charges_e": {"Li": 0.87, "Ac": 2.17, "O": -1.45, "Te": -1.58}, "mean_basin_volumes_Å3": {"Li": 3.9, "Ac": 24.0, "O": 14.9, "Te": 50.4}}, "ground_state": {"method": "r²SCAN", "program": "our DFT code", "energy_above_hull_meV_per_atom": 0, "magnetic_order": "none"}, "run_times": {"this_property": ["Our DFT code, r²SCAN single point with Bader charges (8 atoms, 196 k-points): 14 s on 4 vCPUs (Intel Xeon)."]}}